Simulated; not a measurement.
{"formula": "CaAcReO6", "space_group": "P312", "property": "spin–orbit splittings at the band edges", "method": {"name": "r²SCAN with spin–orbit coupling", "program": "dft", "known_error": "In our tests on 11 semiconductors with no atom heavier than tellurium, r²SCAN's split-off energies were typically 5% under the measured ones (in Carrier and Wei, arXiv:cond-mat/0403409), while its gaps are usually too narrow, and its spin splittings have had only one test against measurement (Sakano et al., arXiv:1205.3005)."}, "notes": ["The bands, and so the gap, were made self-consistent with spin–orbit coupling, with no atom moved.", "Coordinates of k are in the reciprocal axes of the conventional cell.", "The remaining notes are on the crystal's structure and ground state.", "The gap in r²SCAN is typically 20 to 30% too narrow, by our tests."], "structure": {"cell": {"a": 5.56, "c": 5.141}, "sites": [["Ca", "1a", 0, 0, 0], ["Ac", "1d", "1/3", "2/3", 0.5], ["Re", "1e", "2/3", "1/3", 0], ["O", "6l", 0.3878, 0.058, 0.7909]], "relaxed_in": "r²SCAN", "starting_structure": "a calculated one from the Alexandria database"}, "values": {"r²SCAN_gap_without_the_coupling_eV": 2.43, "r²SCAN_gap_with_the_coupling_eV": 2.36, "valence_top_at": "near k = (0.01, 0.01, 0)", "conduction_bottom_at": "near k = (0.01, 0.01, 0)", "valence_spin_splitting_meV": 4, "valence_spin_splitting_coefficient_α_eV_Å": 0.1, "conduction_spin_splitting_meV": 5, "conduction_spin_splitting_coefficient_α_eV_Å": 0.1}, "ground_state": {"method": "r²SCAN", "program": "dft", "energy_above_hull_meV_per_atom": 50, "magnetic_order": "none"}, "notes_on_the_results": {"notes": ["Without the coupling, the valence edge at Γ has three levels within 299 meV. With it, the second pair of levels there lies 294 meV lower than the first, and the third 355 meV lower. The closest fit to one threefold level has a split-off energy of 118 meV, with the reverse of the coupling's sign in p orbitals. That doesn't count as a value, since unrelated levels can fit an energy so far under their spread by chance.", "Without the coupling, the conduction edge isn't a threefold level that lies clear of the other bands, so it gets no split-off energy.", "Spins at the valence edge: the band's two branches lie 3.7 meV apart. The edge lies 0.018 Å⁻¹ from Γ, where time reversal makes them meet, and under 1 meV higher than the band there. Near Γ they part by 2αk, with a linear coefficient α of 0.10 eV Å across [0 0 1] and next to nothing along it. The spins point towards the point or away from it, in a radial pattern, one way where k lies along [0 0 1] and the other way where it lies across that. Their component along any one axis makes up at most 50% of their squared length, with each direction of k weighted by its splitting squared. Rashba's pattern makes up 0% of the spins' squared length, with the same weights.", "Spins at the conduction edge: the band's two branches lie 5.0 meV apart. The edge lies 0.024 Å⁻¹ from Γ, where time reversal makes them meet, and 1.3 meV lower than the band there. Near Γ they part by 2αk, with a linear coefficient α of 0.10 eV Å in every direction. The spins point towards the point or away from it, in a radial pattern, one way where k lies along [0 0 1] and the other way where it lies across that. Their component along any one axis makes up at most 36% of their squared length, with each direction of k weighted by its splitting squared. Rashba's pattern makes up 0% of the spins' squared length, with the same weights."]}, "run_times": {"this_property": ["r²SCAN+SOC single point with band energies (9 atoms, 80 k-points, with a search for the band edges over many further k-points): 49 s on 16 vCPUs (Intel Xeon)."]}}